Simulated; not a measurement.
{"formula": "MgZn3S4", "space_group": "I-42m", "property": "quasiparticle band gap", "method": {"name": "G₀W₀ from r²SCAN, without phonons or spin–orbit coupling, but for the values that name the coupling", "program": "dft", "known_error": "In our tests on 44 semiconductors without heavy atoms, none an oxide, G₀W₀ from r²SCAN missed the measured band gap by 0.15 eV on average, and was more often too wide."}, "notes": ["For the gap with spin–orbit coupling, each band edge is moved as the coupling moves it in r²SCAN.", "Excitons absorb light below this gap: by some tens of meV in a covalent semiconductor, by up to several tenths of an eV in an oxide, and by 1 to 4 eV where molecular ions or separate groups, such as NO₂⁻ or VO₄³⁻, hold them.", "The DFT code gives the quasiparticle levels, and our own scripts extrapolate them in plane waves and k-points and interpolate them onto a denser mesh of k-points."], "values": {"band_gap_eV": 4.1, "gap_type": "direct", "valence_top_at": "Γ", "conduction_bottom_at": "Γ", "least_direct_gap_eV": 4.1, "numerical_error_eV": 0.07, "quasiparticle_weight_at_valence_top": 0.78, "quasiparticle_weight_at_conduction_bottom": 0.82, "gap_between_the_same_states_in_r²SCAN_eV": 3.0, "gap_between_the_same_states_with_bare_exchange_eV": 10.3, "band_gap_with_spin_orbit_eV": 4.08, "least_direct_gap_with_spin_orbit_eV": 4.08}, "measured": ["Measured on Zn0.75Mg0.25S (alloy, P63mc): band gap 3.95 eV (film, 300 K, optical transmission)."], "structure": {"cell": {"a": 5.459, "c": 10.907}, "sites": [["Mg", "2a", 0, 0, 0], ["Zn", "2b", 0, 0, 0.5], ["Zn", "4d", 0, 0.5, 0.25], ["S", "8i", 0.2423, 0.2423, 0.3718]], "relaxed_in": "r²SCAN", "starting_structure": "a calculated one from the Alexandria database"}, "ground_state": {"method": "r²SCAN", "program": "dft", "energy_above_hull_meV_per_atom": 17, "band_gap_eV": 3.0, "magnetic_order": "none"}, "notes_on_the_results": {"notes": ["On 32 k-points, with the screening and the empty bands cut off at 100 eV, G₀W₀'s gap is an unconverged 4.00 eV. Extrapolating the mesh, from 16 and 32 points, changes that by +0.05 eV. Extrapolating the basis, by runs with harder PAW files and cutoffs of up to 260 eV on a coarser mesh, and by a remainder that is fitted to higher cutoffs in small cells, changes it by +0.05 eV. The numerical error is about ±0.07 eV, mostly from the basis.", "Spin–orbit coupling changes r²SCAN's gap by under 0.02 eV."]}, "run_times": {"this_property": ["G₀W₀@r²SCAN quasiparticle energies with their ground state, 6 runs (8 atoms): from 8 s (4 k-points, 404 bands, 100 eV screening cutoff) to 42 s (4 k-points, 1,594 bands, 260 eV screening cutoff) on 4 vCPUs (AMD EPYC), summing to 1.9 min.", "r²SCAN single point with band energies (8 atoms, 75 k-points, bands at 6 k-points): 6 s on 4 vCPUs (AMD EPYC).", "r²SCAN+SOC single point with band energies (8 atoms, 75 k-points, with a search for the band edges over many further k-points): 9 s on 16 vCPUs (Intel Xeon).", "Together these used 11 vCPU-minutes."]}}